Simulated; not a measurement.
{"material": "A free film of rhombohedral (R3) HfO2 with (111) faces, 5 layers of cations thick, at its crystal's own lattice, with 2 × (H2O taken up) on each face of the cell", "series": ["A free film of HfO2 with faces that come from the fluorite cube's {111}, 5 layers of cations thick, at its crystal's own lattice, with 2 × (H2O taken up) on each face of the cell. What changes is the phase and its face.", "A free film of rhombohedral (R3) HfO2 with (111) faces, 5 layers of cations thick, at its crystal's own lattice, with both faces ended alike. What changes is the ending.", "A free film of rhombohedral (R3) HfO2 with (111) faces, 5 layers of cations thick, at its crystal's own lattice, with n × (H2O taken up) on each face of the cell. What changes is the number n."], "method": "Plane-wave PAW DFT in VASP 6.6.1, with static nuclei and a 600 eV cutoff, on a neutral periodic film of Hf20O44H8 with 14 Å of vacuum and a dipole correction. It was cut from the crystal's r²SCAN+rVV10 structure (indexed on a cell of 5.103, 5.103 and 5.103 Å at 88.7°, 88.7° and 88.7°), with a face of 7.132 × 7.132 Å at 60.0°. Energies are on a 1×2 k-mesh that is shifted off Γ. Levels are on a 2×2 one with Γ, which can miss a band's edge, and so are HSE06's energies, as differences from r²SCAN+rVV10's. One-shot HSE06 is HSE06's energy and levels on r²SCAN+rVV10's orbitals, without self-consistency. There is no vibrational energy, substrate or electrode. The learned potential PET-MAD, with an electrostatic term of ours, relaxed 1086 arrangements of a face on 1 cut of the crystal, with the inside held, and then 81 whole films. With its steps, r²SCAN+rVV10 relaxed 5 structures, and this is the lowest. The others ended +0.03, +0.13, +0.16 and +0.82 eV from it. One that only DFT keeps may have little or no barrier against leaving its phase. No larger cell was searched, and no other phase unless the film fell into it. Every atom was free, with no symmetry. The other functionals' values are single points on that structure and on its crystal's. By our own marks, a film keeps its phase if at most a twentieth of its middle layers' bonds break, as few are new, and as vectors they lie within 0.25 Å of the crystal's on average. A bond that moves by over 1.2 Å counts as broken.", "known_errors": ["r²SCAN+rVV10's adsorption energies of water, with no vibrations, against 10 heats measured on oxides' powders: 39% off on average (our mark is 25%), and 10 are too large in size; the changes between them are 59% off (mark 50%), and 26 of 33 go the right way. This missed our marks.", "r²SCAN+rVV10's adsorption energies of water and ammonia, with no vibrations, against 6 from thermal desorption off single faces of TiO2 and MgO: 24% off on average (our mark is 25%), and 5 are too large in size; the changes between them are 40% off (mark 50%), and 6 of 6 go the right way. This met our marks.", "r²SCAN+rVV10's surface energies with water, against 7 measured on powders: 62% off on average (our mark is 25%), and 0 are too large in size; the changes between them are 92% off (mark 50%), and 13 of 17 go the right way. This missed our marks.", "The crystals' ionisation energies in HSE06, one-shot or self-consistent, against 9 from photoemission on oxides and GaN: 7% off on average (our mark is 10%), and 3 are too large in size; the changes between them are 71% off (mark 50%), and 24 of 27 go the right way. This missed our marks.", "A search with twice the effort, from another seed, found a lower form, by over 0.02 J/m², in 3 of 34 films with an ending or moved ions that keep their phase. The largest gain was 0.09 J/m², or 8% of their mean surface energy.", "The records give the forms so found, but a film with no such start may have missed as much.", "With hydrogen on the faces, the levels depend on which of several nearly tied arrangements is lowest. In 33 of our first 94 watered films with several forms, those within 0.1 eV of each other differed by over 0.5 eV in the vacuum's step, and by up to 1.9 eV, or 30% of an ionisation energy.", "In PBEsol, Quantum ESPRESSO's energies for each area differ from VASP's by 1.1% on average, in 82 of our bare films.", "On average over the 348 of our bare HfO2 films that had both, one-shot HSE06 differs from self-consistent HSE06 by 0.3% in the energy for each area, +0.05 eV (+0.6%) in the ionisation energy and +0.13 eV (+2.5%) in the gap.", "Another code, our DFT code, with its own PAW files, puts the polar, antipolar and tetragonal crystals' r²SCAN+rVV10 energies over the monoclinic's within 2.1 meV per cation of VASP's, and within 3.5%."], "doubts": ["Some of these results are doubtful; see the notes after them."], "thickness_at_the_crystal's_density_nm": 1.51, "r²SCAN+rVV10_phase": "Of the 53 bonds that its middle has as cut, it has broken 4, and it has made 4 new. As vectors they lie 0.47 Å from the crystal's. The coordination there is 6.1. So it has left its phase, as it was cut. Of the compound's crystals that we calculated, each turned and strained to fit, the nearest to its middle is tetragonal (P4₂/nmc), with the atoms a root-mean-square 0.26 Å off, and the next is monoclinic (P2₁/c), at 0.29 Å. That is no close fit.", "energies": {"about": "The film's energy over that of its crystal and the gases, for the area of its two faces, so it's their mean. The cell takes up 4 H2O, as free molecules at 0 K.", "excess_energy_J_per_m2": {"r²SCAN+rVV10": 0.176, "r²SCAN": -0.012, "PBEsol": -0.018, "LDA": -0.028, "one-shot HSE06": -0.065}, "the_compound's_usual_phase": "monoclinic (P2₁/c)", "the_film's_energy_over_that_phase's_crystal_and_the_gases_meV_per_cation": {"r²SCAN+rVV10": 237.5, "r²SCAN": 200.3, "PBEsol": 187.5, "LDA": 175.2, "one-shot HSE06": 193.1}, "its_own_crystal's_part_of_that_meV_per_cation": {"r²SCAN+rVV10": 189.1, "r²SCAN": 203.7, "PBEsol": 192.5, "LDA": 182.9, "one-shot HSE06": 211.0}, "coverage": "4.54 × (H2O taken up) per nm²", "energy_of_the_change_from_the_bare_film_eV": {"for": "each (H2O taken up)", "r²SCAN+rVV10": -1.487, "r²SCAN": -1.41, "PBEsol": -1.338, "LDA": -1.632, "one-shot HSE06": -1.29, "methods_agree_on_the_sign": "yes"}}, "r²SCAN+rVV10_stress": {"about": "The film's stress beyond its crystal's, as the mean of its two faces. It's positive where a face would shrink, and x is along the cell's first axis.", "excess_stress_N_per_m": {"xx": -0.2, "yy": -0.35, "xy": 5.01}}, "r²SCAN+rVV10_polarisation": {"the_crystal's_bound_charge_by_formal_charges": "1.14 e on each face of the cell (41 μC/cm²), positive on the top"}, "levels_eV": {"the_top's_vacuum_over_the_bottom's": {"r²SCAN+rVV10": 0.0, "r²SCAN": 0.0, "PBEsol": 0.0, "LDA": 0.0}, "about_the_edges": "Against the vacuum beside each face. The film's own edges are its last filled and first empty levels, wherever in the film they lie.", "the_film's_own_edges": {"r²SCAN+rVV10": {"top": {"ionisation_energy": 6.8, "electron_affinity": 1.77}, "bottom": {"ionisation_energy": 6.8, "electron_affinity": 1.77}, "gap": 5.03}, "one-shot HSE06": {"top": {"ionisation_energy": 7.6, "electron_affinity": 1.27}, "bottom": {"ionisation_energy": 7.6, "electron_affinity": 1.27}, "gap": 6.33}}}, "r²SCAN+rVV10_structure": {"about": "Coordinations are Hoppe's effective ones, with their weighted bond lengths. An anion's charge is Bader's, with its hydrogens'. A face's anions are those down to 1.2 Å under its outer layer of cations.", "space_group_within_0.05_A": "P-1", "its_cut_leaves_two_like_faces": false, "the_crystal": {"coordination": 6.8, "bond_A": 2.134, "bader_charge_e": 2.67, "anions": ["4 O on 3 cations at 2.08 Å, -1.32 e", "4 O on 4 cations at 2.19 Å, -1.35 e"]}, "layers_of_cations_from_the_top": {"coordination": [6.0, 6.0, 6.1, 6.0, 6.0], "bond_A": [2.1, 2.099, 2.102, 2.099, 2.1], "bader_charge_e": [2.66, 2.66, 2.66, 2.66, 2.66]}, "spacings_between_them_A": [3.119, 3.111, 3.111, 3.118], "their_changes_from_the_crystal's_percent": [3.5, 3.2, 3.2, 3.5], "each_face's_anions_and_any_foreign_ones_inside": {"top": ["5 O on 3 cations at 2.10 Å, -1.32 e", "1 O on 4 cations at 2.24 Å, -1.37 e", "2 OH on 1 cation at 2.02 Å, -0.66 e", "2 OH on 2 cations at 2.12 Å, -0.68 e"], "bottom": ["5 O on 3 cations at 2.10 Å, -1.32 e", "1 O on 4 cations at 2.24 Å, -1.37 e", "2 OH on 1 cation at 2.02 Å, -0.65 e", "2 OH on 2 cations at 2.12 Å, -0.68 e"]}, "cell_A": [[7.132, 0.0, 0.0], [3.566, 6.176, 0.0], [0.0, 0.0, 32.4]], "fractional_positions": {"H": "0.3003 0.3673 0.7845; 0.7811 0.5127 0.7671; 0.4557 0.6041 0.7453; 0.4193 0.0830 0.7423; 0.5896 0.4100 0.2577; 0.5533 0.8888 0.2548; 0.2284 0.9797 0.2330; 0.7089 0.1255 0.2155", "O": "0.2793 0.3164 0.7585; 0.7181 0.4398 0.7526; 0.3149 0.6772 0.7303; 0.4903 0.9660 0.7206; 0.9169 0.6177 0.7096; 0.9652 0.0445 0.7047; 0.5731 0.2822 0.6873; 0.1436 0.2457 0.6725; 0.5918 0.6691 0.6642; 0.1589 0.6963 0.6578; 0.7100 0.9482 0.6310; 0.8155 0.3213 0.6204; 0.2876 0.9209 0.6184; 0.3338 0.3359 0.6053; 0.9467 0.5794 0.5900; 0.4865 0.5603 0.5725; 0.9749 0.9760 0.5702; 0.5447 0.9662 0.5613; 0.0865 0.2401 0.5355; 0.6591 0.2169 0.5244; 0.1664 0.6287 0.5237; 0.6982 0.6227 0.5075; 0.3108 0.8699 0.4925; 0.8426 0.8640 0.4763; 0.3499 0.2758 0.4756; 0.9227 0.2524 0.4645; 0.4645 0.5264 0.4387; 0.0342 0.5168 0.4298; 0.5225 0.9325 0.4274; 0.0623 0.9133 0.4099; 0.6752 0.1568 0.3947; 0.7215 0.5719 0.3816; 0.1934 0.1716 0.3796; 0.2992 0.5446 0.3690; 0.8504 0.7964 0.3421; 0.4174 0.8238 0.3359; 0.8653 0.2472 0.3275; 0.4359 0.2107 0.3127; 0.0439 0.4482 0.2953; 0.0921 0.8752 0.2904; 0.5186 0.5270 0.2794; 0.6943 0.8156 0.2697; 0.2912 0.0527 0.2475; 0.7298 0.1764 0.2415", "Hf": "0.2516 0.4461 0.7016; 0.8119 0.3828 0.6930; 0.7657 0.9311 0.6905; 0.2785 0.9017 0.6839; 0.6316 0.7122 0.6032; 0.1158 0.2334 0.5970; 0.1746 0.6768 0.5953; 0.6473 0.1944 0.5885; 0.9971 0.0071 0.5074; 0.4729 0.5248 0.5005; 0.5361 0.9679 0.4995; 0.0119 0.4856 0.4926; 0.3617 0.2983 0.4115; 0.8344 0.8160 0.4046; 0.8931 0.2593 0.4030; 0.3774 0.7805 0.3968; 0.7305 0.5911 0.3161; 0.2432 0.5618 0.3095; 0.1971 0.1100 0.3070; 0.7573 0.0468 0.2984"}}, "notes_on_the_results": {"doubts": ["This film has left the phase that it was cut from, so its values are those of what it became, and its energy for each area isn't that phase's surface energy. ", "The bare film leaves this phase, so the energy of the change from it includes that, and is only rough. "]}, "run_times": ["a crystal's r²SCAN+rVV10 relaxation in VASP, with steps from PET-MAD, 6 runs (12 atoms): 264 to 519 s each on 8 vCPUs (AMD EPYC).", "a search of the faces with the learned potential PET-MAD, 5 runs (60 to 72 atoms): 527 to 1,579 s each on 16 vCPUs (AMD EPYC, Intel Xeon).", "a film's r²SCAN+rVV10 relaxation in VASP, with steps from PET-MAD, 14 runs (60 to 72 atoms): 763 to 3,082 s each on 16 vCPUs (AMD EPYC, Intel Xeon).", "relaxations with the learned potential PET-MAD (72 atoms): 61 s on 8 vCPUs (Intel Xeon).", "a film's single points in VASP, in r²SCAN+rVV10, r²SCAN, PBEsol and the LDA, with Bader's charges by critic2, 2 runs (60 to 72 atoms): 1,233 to 1,420 s each on 16 vCPUs (AMD EPYC).", "a film's one-shot HSE06 single point in VASP, after one in r²SCAN+rVV10 (72 atoms): 1,285 s on 32 vCPUs (AMD EPYC).", "a crystal's single points in VASP, in r²SCAN+rVV10, r²SCAN, PBEsol and the LDA, with Bader's charges by critic2, 2 runs (12 atoms): 163 to 290 s each on 8 vCPUs (AMD EPYC).", "a crystal's one-shot HSE06 single point in VASP, after one in r²SCAN+rVV10, 3 runs (12 atoms): 122 to 170 s each on 8 vCPUs (AMD EPYC).", "a crystal's r²SCAN+rVV10 relaxation in VASP, with steps from PET-MAD, 3 runs (12 to 24 atoms): 415 to 482 s each on 16 vCPUs (AMD EPYC).", "a crystal's single points in VASP, in r²SCAN+rVV10, r²SCAN, PBEsol and the LDA, with Bader's charges by critic2 (12 atoms): 176 s on 16 vCPUs (AMD EPYC).", "a film's one-shot HSE06 single point in VASP, after one in r²SCAN+rVV10 (60 atoms): 1,154 s on 16 vCPUs (AMD EPYC).", "a molecule's r²SCAN+rVV10 relaxation in VASP, and its single points in the other functionals (3 atoms): 457 s on 16 vCPUs (AMD EPYC)."]}